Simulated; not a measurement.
{"formula": "K2PuI4Br2", "space_group": "C2/m", "property": "altermagnetism and spin splitting", "method": {"name": "r²SCAN+U (U = 1 eV on Pu)", "program": "dft", "known_error": "Its classing of a given order agreed with a second analysis for all 137 antiferromagnets in our tests, so it is as sure as the calculated order and structure."}, "notes": ["These values belong to the calculated collinear order, which may well not be the real one, and another order would have others.", "In the calculated order, spins are opposed in half of the Pu–Pu pairs at 8.03 Å and in half at 8.06 Å. The real crystal's pattern can be another.", "The values leave out spin–orbit coupling.", "The remaining notes are on the crystal's structure and ground state.", "The moments on plutonium are the spins alone, without the orbital moment, which opposes the spin and is usually as large or larger. The real moments on plutonium, and their order, may be quite different, or they may vanish.", "r²SCAN+U can choose the wrong magnetic order, or give one to a crystal that really has none."], "structure": {"cell": {"a": 13.873, "b": 8.219, "c": 8.359, "beta": 127.39}, "sites": [["K", "4i", 0.2484, 0, 0.7584], ["Pu", "2a", 0, 0, 0], ["I", "8j", 0.048, 0.2526, 0.3003], ["Br", "4i", 0.2396, 0, 0.1455]], "relaxed_in": "r²SCAN+U (U = 1 eV on Pu)", "starting_structure": "a calculated one from the Alexandria database"}, "values": {"is_altermagnet": false, "largest_spin_moment_within_a_sphere_μB": 4.18}, "ground_state": {"method": "r²SCAN+U", "program": "dft", "energy_above_hull_meV_per_atom": 64, "magnetic_order": "antiferromagnetic"}, "notes_on_the_results": {"notes": ["It isn't an altermagnet, since a translation takes one spin's atoms to the other's, which makes the two spins' bands the same at every k-point. None of the orders that were searched is one."]}}